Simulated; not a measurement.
{"formula": "Pd3Pt4In2", "space_group": "C2/m", "property": "electric field gradients and quadrupole couplings", "method": {"name": "r²SCAN", "program": "our DFT code", "known_error": "These runs use's own PAW data, which differ from the ground state's."}, "notes": ["The gradients are for atoms at rest. Vzz is the tensor's principal value of largest size. A coupling is the size of eQVzz/h, for the isotope's tabulated quadrupole moment Q (Stone, IAEA, INDC(NDS)-0833, 2021). A site's number counts its element's sites in the structure's order.", "Spin–orbit coupling is left out, which can move the gradients at and beside Pt and In. In our tests it moved some heavy elements' by next to nothing, and Bi's in Bi₂Se₃ by over half."], "caution": "Some of these results are doubtful; see the notes after them.", "values": {"sites": {"Pd1": {"Vzz_1e21_V_per_m2": -5.78, "asymmetry": 0.25, "isotope": "105Pd", "quadrupole_coupling_size_MHz": 92.2, "highest_NQR_line_MHz": 27.3}, "Pd2": {"Vzz_1e21_V_per_m2": 2.6, "asymmetry": 0.97, "isotope": "105Pd", "quadrupole_coupling_size_MHz": 41.4, "highest_NQR_line_MHz": 11.0}, "Pt1": {"Vzz_1e21_V_per_m2": 4.35, "asymmetry": 0.96, "Vzz_axis": "at 51° to its shortest bond (to Pt)"}, "Pt2": {"Vzz_1e21_V_per_m2": 6.35, "asymmetry": 0.08, "Vzz_axis": "at 41° to its shortest bond (to In)"}, "In": {"Vzz_1e21_V_per_m2": -2.47, "asymmetry": 0.38, "isotope": "115In", "quadrupole_coupling_size_MHz": 46.2, "highest_NQR_line_MHz": 7.6}}}, "structure": {"cell": {"a": 8.953, "b": 4.023, "c": 8.433, "beta": 108.6}, "sites": [["Pd", "2a", 0, 0, 0], ["Pd", "4i", 0.3357, 0, 0.4475], ["Pt", "4i", 0.0024, 0, 0.6651], ["Pt", "4i", 0.3333, 0, 0.1106], ["In", "4i", 0.3338, 0, 0.776]], "relaxed_in": "r²SCAN", "starting_structure": "a calculated one from the Alexandria database"}, "ground_state": {"method": "r²SCAN", "program": "our DFT code", "energy_above_hull_meV_per_atom": 18, "magnetic_order": "none"}, "notes_on_the_results": {"notes": ["By Löwdin's projections in our DFT code, Pt1's d orbitals hold 9.08 electrons, and dxy + dx²−y² − (dxz + dyz)/2 − dz² is −0.03, with z along the axis of Vzz; Pt2's d orbitals hold 9.08 electrons, and dxy + dx²−y² − (dxz + dyz)/2 − dz² is −0.08, with z along the axis of Vzz. These counts move charge from anions to cations, so they compare only between sites with like neighbours, and to about 0.03 electron. A positive imbalance makes Vzz more positive, but uneven p orbitals, which aren't counted, often outweigh it.", "The gradient at Pd1, Pd2, Pt1 and Pt2 is what is left of large parts that cancel. In our repeats of gradients over 0.3 × 10²¹ V/m² that passed our other checks, our DFT code's and VASP's sizes differed by over a quarter at 3 of 36 sites of Pd.", "At Pd1, Pd2 and In, a coarser mesh of k-points may change the gradient by up to a quarter, or by 0.04 × 10²¹ V/m² where it is small.", "We haven't compared a gradient at Pt1 and Pt2 with measurement, so the known error doesn't cover it.", "Where the asymmetry is near 1, Vzz's sign and axis say little."]}, "run_times": {"this_property": ["Our DFT code, r²SCAN single point with electric field gradients (9 atoms, 2,800 k-points): 3.7 min on 16 vCPUs (Intel Xeon).", "Our DFT code, r²SCAN single point with electric field gradients on a coarser k-mesh as a check (9 atoms, 1,512 k-points): 26 s on 16 vCPUs (Intel Xeon).", "Our DFT code, r²SCAN single point (9 atoms, 675 k-points): 18 s on 16 vCPUs (AMD EPYC).", "Together these used 71 vCPU-minutes."]}}